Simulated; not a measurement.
{"reaction": "Mg(NEtMe)2 → Mg(NHMe)(NEtMe) + C2H4", "what": "Loss of an alkene from NEtMe in bis(ethylmethylamido)magnesium, in the gas", "ligands": {"NEtMe": "ethylmethylamido", "NHMe": "methylamido"}, "about": "Each species is calculated as one uncharged molecule in vacuum, in its lowest form found, whatever its form in a real solid, liquid or vapour. Molecules are chosen to fill series, and some have never been made.", "series": ["Loss of an alkene from NEtMe in M(NEtMe)2, in the gas", "Loss of an alkene from X in MgX2, in the gas"], "method": {"program": "The DFT code, in Gaussian basis sets, with all electrons and scalar relativity (X2C).", "structures": "Shapes, conformers and spins were searched with the learned potential OrbMol-v2. The lowest few of each spin were then relaxed in PBE0-D3(BJ), which also gave the harmonic vibrations. That used x2c-TZVPPall on C and H, and the energies' basis on other atoms.", "energies": "Single points on those structures, each with a search for lower electronic states, in x2c-TZVPPall (quadruple zeta from K on) with added diffuse functions, and with no counterpoise correction. Open shells are unrestricted, and so is a singlet where that lowers it. Each species has the spin that is lowest in ωB97M-V, which is the main method. ωB97M(2) is a double hybrid.", "CCSD(T)": "On restricted Hartree–Fock orbitals, in x2c-TZVPPall, plus MP2's change on going to x2c-QZVPPall with added diffuse functions. Hf to Hg instead have cc-pwCVTZ-PP and cc-pwCVQZ-PP, with core potentials. The valence is correlated, with any shells just under it, and the rest is frozen. It isn't extrapolated to a complete basis.", "thermal_terms": "An ideal gas at 1 bar, of rigid rotors with PBE0-D3(BJ)'s unscaled harmonic vibrations. The entropy of modes under about 100 cm⁻¹ is damped by Grimme's formula. Only one conformer counts, so entropies and free energies of floppy molecules are rough. All the methods share these terms, and the spin–orbit shift.", "charges_and_bond_orders": "Intrinsic charges and spin populations come from the DFT code's own form of intrinsic atomic orbitals, and bond orders are Wiberg–Mayer indices in similar orbitals.", "spin_orbit_coupling": "Only degenerate radicals' first-order lowering is counted, from their PBE0 orbitals, or for a free atom from the DFT code's built-in PBE atom."}, "check_against_measurements": "This kind of step is unchecked, as the check had no such case. On 16 measured enthalpies of reductive elimination (of H2, CH4, SiH4 or a halogen, mostly from groups 13 and 14), ωB97M-V is off by a mean of 11 kJ/mol (3.7%), and passes the marks that were set beforehand.", "check_of_the_search": "Of 139 random reactions that were searched again, with 2.5 times the effort and other random starts, 0 of 263 species and 2 of 32 saddles came out over 4 kJ/mol lower. The largest fall in a barrier was 41 kJ/mol (13%). The reaction enthalpies moved by a mean of 0.1 kJ/mol (0.04%). That leaves out 1 whose repeat hadn't ended.", "products_less_reactants": {"enthalpy_at_298_K_kJ_per_mol": {"ωB97M-V": 85.2, "PBE0-D3(BJ)": 101.9, "r²SCAN-D4": 94.3, "ωB97M(2)": 87.3, "CCSD(T)": 82.5}, "agreement": "The 5 values agree on its sign. They span 19 kJ/mol, or 23% of ωB97M-V's.", "its_parts_kJ_per_mol": {"ωB97M-V electronic energy": 93.7, "spin–orbit shift": 0.0, "PBE0-D3(BJ) zero-point energy": -12.3, "heating to 298 K": 3.9}, "PBE0-D3(BJ)_entropy_at_298_K_J_per_mol_K": 181, "ωB97M-V_Gibbs_energy_at_1_bar_kJ_per_mol": {"298 K": 31, "500 K": -6, "700 K": -43}, "D3(BJ)_dispersion's_part_of_PBE0's_value_kJ_per_mol": 12.3}, "barrier": {"path": "One step, in the reactant's spin, in which a hydrogen moves from the alkyl group's second carbon to the ligand's donor atom, whose bond to that group breaks. No other mechanism was searched, and one may be faster.", "no_result": "In 32 tries the learned potential OrbMol-v2 found no saddle point that joins these reactants and products. That doesn't show that there is none."}, "species": [{"species": "Mg(NEtMe)2", "name": "bis(ethylmethylamido)magnesium", "formula": "C6H16MgN2", "spin": "singlet", "starts_relaxed": {"by the learned potential": 32, "by DFT, until clearly higher": 3}, "in_PBE0-D3(BJ)": {"bonds_to_the_centre": [{"ligand": "NEtMe", "count": 2, "distances_Å": {"Mg–N": 1.904}, "bond_order": 0.38, "relaxed_force_constant_N_per_m": 254, "ligand's_intrinsic_charge_e": -0.8}], "angles_degrees": {"N–Mg–N": [180]}, "centre's_charge_e": {"intrinsic": 1.59, "Bader": 1.68}, "dipole_moment_D": 0.04, "highest_filled_level_eV": -5.18, "orbital_gap_eV": 4.69, "zero_point_energy_kJ_per_mol": 571.7, "entropy_at_298_K_J_per_mol_K": 471, "strongest_harmonic_infrared_bands_[cm⁻¹,km/mol]": [[1225, 187], [1253, 143], [2919, 386], [2931, 439], [2954, 114]], "atoms_Å": "Mg 0.000 0.000 0.000; C 1.951 1.208 1.603; C 0.665 1.926 1.967; N -0.436 1.405 1.210; C -1.674 2.056 1.523; H 2.187 1.339 0.538; H 1.877 0.134 1.823; H 2.812 1.579 2.159; H 0.803 3.009 1.792; H 0.497 1.823 3.055; H -1.953 1.948 2.585; H -1.645 3.140 1.317; H -2.497 1.643 0.933; C -1.919 -1.098 -1.712; C -0.651 -1.870 -2.024; N 0.435 -1.406 -1.210; C 1.655 -2.111 -1.471; H -1.787 -0.025 -1.912; H -2.769 -1.422 -2.314; H -2.213 -1.232 -0.661; H -0.845 -2.947 -1.870; H -0.428 -1.762 -3.101; H 2.468 -1.739 -0.840; H 1.569 -3.194 -1.280; H 1.989 -2.006 -2.518"}}, {"species": "Mg(NHMe)(NEtMe)", "name": "(ethylmethylamido)(methylamido)magnesium", "formula": "C4H12MgN2", "spin": "singlet", "starts_relaxed": {"by the learned potential": 32, "by DFT, until clearly higher": 3}, "in_PBE0-D3(BJ)": {"bonds_to_the_centre": [{"ligand": "NHMe", "count": 1, "distances_Å": {"Mg–N": 1.892}, "bond_order": 0.42, "relaxed_force_constant_N_per_m": 268, "ligand's_intrinsic_charge_e": -0.8}, {"ligand": "NEtMe", "count": 1, "distances_Å": {"Mg–N": 1.903}, "bond_order": 0.39, "relaxed_force_constant_N_per_m": 256, "ligand's_intrinsic_charge_e": -0.8}], "angles_degrees": {"N–Mg–N": [176]}, "centre's_charge_e": {"intrinsic": 1.61, "Bader": 1.68}, "dipole_moment_D": 0.63, "highest_filled_level_eV": -5.38, "orbital_gap_eV": 4.66, "zero_point_energy_kJ_per_mol": 425.2, "entropy_at_298_K_J_per_mol_K": 433, "strongest_harmonic_infrared_bands_[cm⁻¹,km/mol]": [[1134, 113], [2923, 175], [2937, 215], [2966, 204], [2998, 95]], "atoms_Å": "Mg 0.000 0.000 0.000; C -0.736 -1.751 2.349; N -0.314 -0.479 1.803; H -0.867 -2.488 1.550; H -1.698 -1.700 2.878; H -0.009 -2.187 3.048; H -0.196 0.189 2.551; C -1.968 0.857 -1.928; C -0.642 0.864 -2.662; N 0.428 0.449 -1.799; C 1.694 0.443 -2.476; H -2.212 -0.151 -1.566; H -2.796 1.171 -2.564; H -1.949 1.543 -1.072; H -0.464 1.878 -3.064; H -0.722 0.208 -3.547; H 1.704 -0.238 -3.344; H 1.972 1.439 -2.859; H 2.499 0.122 -1.809"}}, {"species": "C2H4", "name": "ethylene", "formula": "C2H4", "smiles": "C=C", "spin": "singlet"}], "run_times": ["search over shapes, conformers and spins, with the learned potential OrbMol-v2, 3 runs (6 to 25 atoms): 14 to 127 s each on 4 vCPUs (AMD EPYC).", "PBE0-D3(BJ) relaxations and vibrations, in the DFT code, 2 runs (19 to 25 atoms): 174 to 263 s each on 8 vCPUs (AMD EPYC).", "single points in four functionals, with PBE0's charges and bond orders, in the DFT code, 2 runs (19 to 25 atoms): 101 to 102 s each on 8 vCPUs (AMD EPYC).", "PBE0-D3(BJ) relaxations and vibrations, in the DFT code (6 atoms): 10 s on 4 vCPUs (AMD EPYC).", "single points in four functionals, with PBE0's charges and bond orders, in the DFT code (6 atoms): 17 s on 4 vCPUs (AMD EPYC).", "CCSD(T) in a triple-zeta basis, and MP2 in a quadruple-zeta one, in the DFT code (25 atoms): 836 s on 32 vCPUs (Intel Xeon).", "CCSD(T) in a triple-zeta basis, and MP2 in a quadruple-zeta one, in the DFT code (19 atoms): 273 s on 16 vCPUs (AMD EPYC).", "CCSD(T) in a triple-zeta basis, and MP2 in a quadruple-zeta one, in the DFT code (6 atoms): 5 s on 4 vCPUs (AMD EPYC).", "search for the saddle point, with the learned potential OrbMol-v2 (25 atoms): 807 s on 4 vCPUs (AMD EPYC)."]}